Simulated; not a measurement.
{"formula": "Rb2Zn3PtF12", "space_group": "R-3m", "property": "relaxed structure and formation energy", "method": {"name": "r²SCAN", "program": "dft", "known_error": "On oxides and halides in our tests, it missed measured formation enthalpies by 0.07 eV per atom and volumes by 1% on average. Its competing phases and elements may have used any of our builds. Put on one zero, their energies agreed within 0.13 meV per atom in nine of ten, but about one magnetic run in fifty ended in another state."}, "notes": ["A learned potential took the relaxation's first steps, and DFT finished it. No distortion of lower symmetry was looked for, except any that an order of spins or orbitals brings, so the crystal may be unstable against one.", "The values with spin–orbit coupling rest on a further run, with no atom moved. All the others leave it out.", "The hull is built from a list of measured and predicted phases of these elements, in the same method. Most of those were relaxed by a learned potential and then loosely by DFT, which in a few left the potential's cell as it was.", "In our tests the cohesive energies of 22 transition metals missed by 0.4 eV per atom on average, and a compound carries its elements' errors in proportion.", "A label such as F1 counts that element's sites, in the structure's order.", "The formation energy is relative to bcc Rb, hcp Zn, fcc Pt and F₂ molecules.", "Our list of phases has no other structure of this formula, so none was compared.", "In our tests on compounds of Rh, Ir, Pd, Pt or Au with oxygen or a halogen, the gap in r²SCAN was typically 30 to 50% narrower than HSE06's, which may itself be too wide."], "structure": {"cell": {"a": 7.254, "c": 18.801}, "sites": [["Rb", "6c", 0, 0, 0.3988], ["Zn", "9d", 0.5, 0, 0.5], ["Pt", "3a", 0, 0, 0], ["F", "18h", 0.1311, 0.8689, 0.945], ["F", "18h", 0.1329, 0.8671, 0.1889]], "relaxed_in": "r²SCAN", "before_relaxation": {"source": "a calculated one from the Alexandria database", "space_group": "R-3m", "cell": {"a": 7.358, "c": 19.258}, "sites": [["Rb", "6c", 0, 0, 0.3966], ["Zn", "9d", 0.5, 0, 0.5], ["Pt", "3a", 0, 0, 0], ["F", "18h", 0.1313, 0.8687, 0.9454], ["F", "18h", 0.1333, 0.8667, 0.1899]]}}, "values": {"formation_energy_eV_per_atom": -2.436, "energy_above_hull_meV_per_atom": 55, "cohesive_energy_eV_per_atom": 3.67, "band_gap_eV": 2.28, "gap_is_direct": false, "least_direct_gap_eV": 2.33, "density_g_per_cm3": 4.59, "volume_Å3_per_atom": 15.87, "magnetic_order": "none", "formation_energy_with_spin_orbit_eV_per_atom": -2.444, "band_gap_with_spin_orbit_eV": 2.34, "least_direct_gap_with_spin_orbit_eV": 2.36, "dimensions_of_bonding": 3, "is_polar": false, "nearest_neighbours_Å": {"Pt–F": 1.94, "Zn–F": 1.96, "Rb–F": 2.92}, "neighbours": {"Rb": "9 F (3 at 2.92, 3 at 3.40 and 3 at 3.43 Å) [6 more F at 3.66 Å]", "Zn": "6 F (4 at 1.96 and 2 at 2.15 Å) [ZnF₆ octahedron, angles 85 to 95°]", "Pt": "6 F at 1.94 Å [PtF₆ octahedron, angles 86 to 94°]", "F1": "1 Pt at 1.94 Å, 1 Zn at 2.15 Å (Pt–F–Zn 134°) and 1 Rb at 3.40 Å", "F2": "2 Zn at 1.96 Å (135° apart) and 2 Rb at 2.92 and 3.43 Å"}, "shortest_distances_of_other_pairs_Å": {"Zn–Zn": 3.63, "Zn–Pt": 3.77, "Rb–Rb": 3.81}, "lowest_mixture_of_other_formulas": [{"formula": "ZnF2", "space_group": "P4_2/mnm", "share_of_atoms": 0.5, "formation_energy_eV_per_atom": -2.591, "structure_is_from": "the Materials Project"}, {"formula": "Rb2PtF6", "space_group": "P-3m1", "share_of_atoms": 0.5, "formation_energy_eV_per_atom": -2.391, "structure_is_from": "the Materials Project"}], "energy_above_that_mixture_meV_per_atom": 55}, "notes_on_the_results": {"notes": ["Through its 6 F, Zn shares corners with 4 Zn (Zn–F–Zn 135°) and 2 Pt. Through its 6 F, Pt shares corners with 6 Zn. That count leaves out Rb.", "No moments survive from a start with parallel spins.", "The band gap is indirect, from Γ to the zone-boundary point k = (0.5, 0, 0.5). The least direct gap lies at the zone-boundary point k = (0, 0, 1.5). Here k is in the reciprocal axes of the conventional cell."]}, "run_times": {"relaxation_and_ground_state": ["The learned potential PET-MAD, first guess at the structure, which DFT may not use (18 atoms): 16 s on 4 vCPUs (Intel Xeon).", "r²SCAN single point, 3 runs (18 atoms): from 7 s (5×5×5 k-mesh) to 19 s (50 k-points, spin-polarised) on 4 vCPUs, summing to 33 s.", "r²SCAN relaxation (18 atoms, 50 k-points, 6 steps): 10 s on 4 vCPUs (AMD EPYC).", "r²SCAN single point with band energies, 2 runs (18 atoms, 50 k-points): 7 s (bands at 12 k-points) and 18 s (bands at 33 k-points) on 4 vCPUs.", "r²SCAN+SOC single point with band energies (18 atoms, 3×3×3 k-mesh, bands at 10 k-points): 9 s on 16 vCPUs (Intel Xeon).", "Together these used 8.0 vCPU-minutes."]}}